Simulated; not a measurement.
{"title": "H• breaking the last Ge–Ge back bond of (*Ge)GeHF₂, on Ge(111), with one H on each top Ge atom", "sort": "a radical's attack on the last back bond", "process": "chemical etching, by neutral molecules or atoms in a vacuum, with no ions, light or solvent", "equation": "(*Ge)GeHF₂ + H(g) → *Ge• + GeH₂F₂(g)", "notation": "A star marks an atom that is bound to the rest of the solid, a dot a dangling bond, and (g) one molecule or atom in the gas.", "surface": "Ge(111), with one H on each top Ge atom. In place of one H, a further Ge atom with H, F and F was bound to the surface.", "molecules": ["H, hydrogen atom"], "series": [{"series": "A radical breaks one of a surface atom's bonds (the etchant: H; the surface: Ge(111), with one H on each top Ge atom; the site: 1; the bond: to *Ge (a back bond); the atom's bonds to the solid: 1; the atom that the radical attacks: the reacting one; the added atom: Ge)", "what_changes": "the atom's end groups", "here": "HF₂"}], "method": {"slab": "The slab was cut from the bulk crystal, with 3 bilayers and an H-capped back. The lowest bilayer and its H are held. For this record DFT relaxed all but the 27 held atoms of the slab's 75 (Ge₅₅H₁₈F₂), in a periodic cell of 12.00 by 12.00 Å at 120° (1.25 nm²) that is 27.5 Å high.", "dft": "Plane-wave PAW DFT, with a cutoff of 570 eV (around which the plane waves fade out), a 2×2 mesh of k-points shifted from Γ by 0.5 and 0.5 of a step, Gaussian smearing of 0.01 eV and a dipole correction. Each gas is one molecule in a box, at the same cutoff. Structures were converged on r²SCAN+rVV10's own forces, to 0.03 eV/Å unless a doubt says otherwise, by our optimiser, in which a learned potential only chooses the next point. Each energy is then a single point with a search for lower electronic states, magnetic ones included. The values in HSE06-D3(BJ), rev-vdW-DF2 and RPBE are such single points on r²SCAN+rVV10's structures, and not those methods' own minima or saddles. RPBE has no dispersion term, so can put a state that dispersion binds, as it does a large adsorbed molecule, far too high.", "search": "Paths were searched with the potential PET-MAD (PET-MAD-S 1.6, learned from r²SCAN without spin), with D3(BJ) added. From 1 choice of reacting atoms it relaxed 80 poses with the bonds half made, tried to climb from 2 of them to saddles, and drove the bonds from 26 other starts, and found 0 paths. The lowest paths, if any, were then tried in DFT. A lower path, or another reaction altogether, may exist. Any barrier between the gas and the path's start wasn't searched for in DFT. Beside those counts, a second search from 22 new starts, with another learned potential, offered DFT one further path. Paths that begin after some other reaction were refused. The lowest product was also sought by a second search, from new starts. The searches for paths gave DFT none of this step. In a further try DFT led the etchant to the bond along 5 open lines, which PET-MAD had helped to choose. On a line, one of the etchant's atoms was held near points 0.2 Å apart while the rest relaxed roughly, and was then let go. Saddles were sought freely from the humps of any line that ended as asked. Of 5 starts, 5 gave the step's new bonds with no other change, and none took the etchant to another atom or bond. The path that is given came from that try.", "clusters": "A value “on a cluster” is the slab's in HSE06-D3(BJ), plus the named method's less HSE06-D3(BJ)'s on H11F2Ge5, which is cut from each structure around the reacting atoms, with H on its 9 cut bonds. A gas is its own cluster. Those runs are the DFT code's, all-electron and scalar-relativistic, with the functionals in x2c-TZVPPall with added diffuse functions, and with no counterpoise correction. CCSD(T) is on restricted Hartree–Fock orbitals, with a frozen core and frozen natural orbitals, in x2c-TZVPPall, and MP2 adds the step to x2c-QZVPPall with diffuse functions, without extrapolating. Whatever the cluster leaves out, such as most of a molecule's binding by dispersion, stays the hybrid's. As a test of the cut, the change from r²SCAN+rVV10 to HSE06-D3(BJ) in the reaction energy differs by 0.06 eV between cluster and slab, or 7% of that value.", "zero_point_terms": "They are harmonic, from the vibrations of 9 atoms at and around the reacting bonds, with all the others held.", "warnings": "The optimiser's points go through the program's interface for dynamics, which can warn of a trajectory's energy whenever the search jumps to an unrelated structure. A real change of electronic state at a given structure shows against its single point, and is then listed as a doubt."}, "known_errors": ["For five abstractions of H from silanes and germane by H or Br atoms in the gas, whose measured activation energies are 0.03 to 0.22 eV, r²SCAN+rVV10 and HSE06-D3(BJ) gave no barrier, and CCSD(T) on r²SCAN+rVV10's paths was 67% too low, so all missed our mark. The highest step of one atom's removal didn't predict the measured activation energies of eight whole etches of Si and SiO₂, and missed our mark. Three of those, all by halogens or their atoms, had a stage for which no path to a stable product was found, and the other five were off by 0.8 eV on average (about 80%).", "In a random 44 steps with a whole barrier, a harder search from another seed moved that by a mean 0.04 eV (3%), and lowered no highest saddle by over 0.05 eV, but in two it found only a barrier 0.3 or 0.5 eV (5 or 48%) higher. Of eight with a partial or stray path, it lowered one by 1.05 eV (75% of those barriers' mean). Of 11 with no barrier, it gave a saddle in one. ", "Energies are electronic ones, extrapolated to no smearing, with no zero-point, thermal or entropy terms and no spin–orbit coupling. They hold for this slab and coverage, and the slab's size wasn't varied for this case."], "doubts": ["Semilocal DFT spreads an unpaired electron too widely, which usually lowers a radical's barriers, and can remove them."], "reacting_bonds": {"mechanism_searched": "The radical binds to the reacting Ge atom, and the bond parts. An attack on the bond's other atom is another step.", "site_and_mechanism": "directly", "bonds_to_form": ["Ge72–H76"], "bonds_to_break": ["Ge72–Ge46"]}, "outcome": "No barrier was found along this path. DFT followed it to the reacted state. It starts 0.06 eV below the reactants apart, with the gas's nearest atom 2.4 Å from one of the surface's. The etchant was led in along one line, and was let go 2.0 Å from the atom at which it was aimed. From any point to a later one the energy rose by no more than 0.01 eV. The step's largest rise is from the path's end to the products apart. A free etchant may well be drawn to another atom first.", "values": [{"quantity": "barrier from the path's start to its end", "definition": "No saddle was found, in r²SCAN+rVV10. The other methods didn't test that.", "eV": {"r²SCAN+rVV10": 0.0}}, {"quantity": "largest rise", "definition": "Each method's own largest rise from one state to a later one, between the reactants and the products, among the states that it calculated. In r²SCAN+rVV10 it's from the path's end to the products apart.", "eV": {"r²SCAN+rVV10": 0.27, "CCSD(T) on a cluster": 0.27, "HSE06-D3(BJ)": 0.33, "rev-vdW-DF2": 0.22, "RPBE": 0.0, "ωB97M-V on a cluster": 0.29}, "agreement": "The slab's 3 methods with dispersion span 0.11 eV, or 41% of r²SCAN+rVV10's value.", "zero_point_term_to_add_eV": {"r²SCAN+rVV10": -0.01}}, {"quantity": "reaction energy", "definition": "The energy of the products apart less that of the reactants apart. It's negative where the step releases energy. The surface after was relaxed from this path's end, and may not be in its lowest form.", "eV": {"r²SCAN+rVV10": -0.92, "CCSD(T) on a cluster": -0.88, "HSE06-D3(BJ)": -0.76, "rev-vdW-DF2": -1.08, "RPBE": -1.35, "ωB97M-V on a cluster": -0.89}, "agreement": "The slab's 3 methods with dispersion agree on the sign, and span 0.32 eV, or 35% of r²SCAN+rVV10's value. RPBE, without dispersion, has the same sign as r²SCAN+rVV10.", "zero_point_term_to_add_eV": {"r²SCAN+rVV10": 0.2}}, {"quantity": "reaction energy before anything leaves", "definition": "The energy of the path's end less that of the reactants apart.", "eV": {"r²SCAN+rVV10": -1.19, "CCSD(T) on a cluster": -1.15, "HSE06-D3(BJ)": -1.1, "rev-vdW-DF2": -1.3, "RPBE": -1.19, "ωB97M-V on a cluster": -1.19}, "agreement": "The slab's 3 methods with dispersion agree on the sign, and span 0.20 eV, or 17% of r²SCAN+rVV10's value. RPBE, without dispersion, has the same sign as r²SCAN+rVV10.", "zero_point_term_to_add_eV": {"r²SCAN+rVV10": 0.21}}, {"quantity": "desorption energy of what leaves", "definition": "The energy of the products apart less that of the path's end. It includes the surface's relaxation afterwards, and no barrier to it was searched for.", "eV": {"r²SCAN+rVV10": 0.27, "CCSD(T) on a cluster": 0.27, "HSE06-D3(BJ)": 0.33, "rev-vdW-DF2": 0.22, "RPBE": -0.15, "ωB97M-V on a cluster": 0.29}, "agreement": "The slab's 3 methods with dispersion agree on the sign, and span 0.11 eV, or 41% of r²SCAN+rVV10's value. RPBE, without dispersion, has the opposite sign to r²SCAN+rVV10.", "zero_point_term_to_add_eV": {"r²SCAN+rVV10": -0.01}}], "notes": ["A separate search over sites and conformers found no product of this equation alone that lies more than 0.05 eV below this path's."], "states": {"about": "All of these are r²SCAN+rVV10's, unless a key names another method. An atom's number is its place in the cell, and a bonded neighbour is any atom within about 1.3 times the sum of the covalent radii, which at a saddle can be a mere contact. Energies count from the surface before the step, with any arriving gas far away. Stiff vibrations are the harmonic ones above 1300 cm⁻¹, of the atoms around the reacting bonds alone. Bader's charges are left out where their basins were doubtful, and on a slab with covalent bonds between like atoms, where their signs can mislead. Löwdin's are on another scale, and are too positive by the electrons that their orbitals miss, as their mean shows. Atoms' moments are Hirshfeld's. A slab's gap and edges are those of the whole thin slab at its k-points, surface states and underside included, so they aren't the material's own. Those points omit Γ, so they can overstate even the slab's gap, and serve only to compare states. Where a molecule has no bound empty level, its LUMO is a state of its box. The dipole is the whole cell's, and is positive where its positive end is on top.", "in_order": [{"state": "the surface before the step", "is": "a minimum", "lengths_Å": {"Ge72–Ge46": 2.42}, "stiff_vibrations_per_cm": [2103], "bonded_neighbours_Å": {"Ge46": "Ge72 2.42, Ge40 2.44, Ge37 2.44, Ge39 2.45", "Ge72": "H73 1.53, F74 1.74, F75 1.74, Ge46 2.42"}, "loewdin_charges_e": {"Ge46": -0.04, "Ge72": 1.17, "mean of all atoms": 0.03}, "gap_eV": {"r²SCAN+rVV10": 1.48, "HSE06-D3(BJ)": 1.82}, "band_edges_from_the_vacuum_eV": {"r²SCAN+rVV10": {"highest_filled": -5.07, "lowest_empty": -3.6}, "HSE06-D3(BJ)": {"highest_filled": -5.25, "lowest_empty": -3.43}}, "dipole_e_Å": -0.26}, {"state": "the arriving gas", "is": "an atom of H", "bonded_neighbours_Å": {"H76": "none"}, "loewdin_charges_e": {"H76": 0.0, "mean of all atoms": 0.0}, "moments_muB": {"molecule": 1.0, "H76": 1.0}}, {"state": "the path's start", "is": "no minimum, but the outer end of the line along which the etchant was led", "energy_eV": -0.06, "lengths_Å": {"Ge72–H76": 3.78, "Ge72–Ge46": 2.42}}, {"state": "the path's end", "is": "a minimum", "energy_eV": -1.19, "lengths_Å": {"Ge72–H76": 1.52, "Ge72–Ge46": 3.48}, "stiff_vibrations_per_cm": [2182, 2211], "bonded_neighbours_Å": {"Ge46": "Ge39 2.43, Ge37 2.44, Ge40 2.44", "Ge72": "H73 1.51, H76 1.52, F75 1.73, F74 1.73", "H76": "Ge72 1.52"}, "loewdin_charges_e": {"Ge46": 0.0, "Ge72": 1.28, "H76": -0.06, "mean of all atoms": 0.03}, "moments_muB": {"cell": 1.0, "Ge46": 0.48}, "gap_eV": {"r²SCAN+rVV10": 0.52, "HSE06-D3(BJ)": 0.85}, "dipole_e_Å": -0.23}, {"state": "the surface after the step", "is": "a minimum", "bonded_neighbours_Å": {"Ge46": "Ge39 2.44, Ge40 2.44, Ge37 2.44"}, "loewdin_charges_e": {"Ge46": 0.02, "mean of all atoms": 0.03}, "moments_muB": {"cell": 1.0, "Ge46": 0.55}, "gap_eV": {"r²SCAN+rVV10": 0.58, "HSE06-D3(BJ)": 0.91}, "band_edges_from_the_vacuum_eV": {"r²SCAN+rVV10": {"highest_filled": -4.7, "lowest_empty": -4.13}, "HSE06-D3(BJ)": {"highest_filled": -4.86, "lowest_empty": -3.95}}, "dipole_e_Å": -0.01}, {"state": "the leaving gas", "is": "a molecule of GeH₂F₂", "lengths_Å": {"Ge72–H76": 1.51}, "stiff_vibrations_per_cm": [2192, 2215], "bonded_neighbours_Å": {"Ge72": "H73 1.51, H76 1.51, F74 1.72, F75 1.72", "H76": "Ge72 1.51"}, "loewdin_charges_e": {"Ge72": 1.35, "H76": -0.06, "mean of all atoms": 0.05}, "homo_lumo_gap_eV": {"r²SCAN+rVV10": 8.19, "HSE06-D3(BJ)": 8.91}}]}, "structures": {"about": "Positions in Å of the reacting groups and the atoms that hold them, with the vacuum along +z. The minima and saddles are r²SCAN+rVV10's. The slab is periodic in its plane, so two bonded atoms may be printed a cell apart.", "the path's start": "Ge37 1.98 8.09 14.04; Ge39 4.00 4.60 14.06; Ge40 6.03 8.09 14.04; Ge46 4.01 6.94 14.76; Ge72 4.01 6.84 17.18; H73 4.01 8.03 18.14; F74 2.65 5.86 17.65; F75 5.37 5.86 17.65; H76 3.98 10.41 18.42", "the path's end": "Ge37 2.00 8.08 14.05; Ge39 4.01 4.61 14.07; Ge40 6.01 8.08 14.07; Ge46 4.00 6.93 14.82; Ge72 4.93 7.03 18.18; H73 3.47 6.63 18.31; F74 5.76 5.77 17.33; F75 5.63 6.93 19.75; H76 5.33 8.37 17.59"}, "run_times": ["relaxations with the learned potential PET-MAD and D3(BJ) (75 atoms): 47 s on 8 vCPUs (AMD EPYC).", "r²SCAN+rVV10 relaxation, with the learned potential PET-MAD choosing the steps, 12 runs (71 to 76 atoms): 70 to 3,437 s each on 16 vCPUs (AMD EPYC, AMD EPYC 9755, Intel Xeon, Intel Xeon 6975P-C).", "r²SCAN+rVV10 single point, with a search for lower electronic states, 14 runs (71 to 76 atoms): 102 to 731 s each on 16 vCPUs (AMD EPYC, AMD EPYC 9755, Intel Xeon, Intel Xeon 6975P-C).", "search for the step's paths with the learned potential PET-MAD and D3(BJ), 2 runs (76 atoms): 548 to 838 s each on 16 vCPUs (Intel Xeon).", "starts for a second search with the learned potential PET-MAD and D3(BJ), 2 runs (76 atoms): 95 to 121 s each on 8 vCPUs (AMD EPYC, Intel Xeon).", "searches for saddles and their ends with a learned potential, and not DFT, 2 runs (76 atoms): 8 to 26 s each on one shared H100.", "single points on a second search's paths with the learned potential PET-MAD and D3(BJ), 2 runs (76 atoms): 36 to 45 s each on 4 vCPUs (AMD EPYC, Intel Xeon).", "r²SCAN+rVV10 relaxation of a molecule in the DFT code, with the learned potential PET-MAD choosing the steps, 4 runs (1 to 5 atoms): 19 to 35 s each on 8 vCPUs (AMD EPYC, AMD EPYC 9755).", "r²SCAN+rVV10 single point of a molecule in the DFT code, with a search for lower electronic states, 4 runs (1 to 5 atoms): 19 to 40 s each on 8 vCPUs (AMD EPYC, AMD EPYC 9755).", "r²SCAN+rVV10 search for saddles and their ends in the DFT code, with the learned potential PET-MAD choosing the steps, 2 runs (76 atoms): 4,932 to 18,120 s each on 16 vCPUs (AMD EPYC, Intel Xeon).", "search for the lowest product with the learned potential PET-MAD and D3(BJ), 2 runs (76 atoms): 58 to 172 s each on 16 vCPUs (AMD EPYC, Intel Xeon).", "first guesses at the step's saddles with the learned potential PET-MAD and D3(BJ) (76 atoms): 119 s on 16 vCPUs (AMD EPYC).", "relaxations with a learned potential, and not DFT (71 atoms): 3 s on one shared H100.", "checks of the proposed structures with the learned potential PET-MAD and D3(BJ) (76 atoms): 45 s on 8 vCPUs (AMD EPYC).", "rev-vdW-DF2 single point of a molecule in the DFT code, with a search for lower electronic states, 2 runs (1 to 5 atoms): 14 to 17 s each on 8 vCPUs (AMD EPYC).", "RPBE single point of a molecule in the DFT code, with a search for lower electronic states, 2 runs (1 to 5 atoms): 9 to 10 s each on 8 vCPUs (AMD EPYC).", "HSE06-D3(BJ) single point of a molecule in the DFT code, with a search for lower electronic states, 2 runs (1 to 5 atoms): 10 to 22 s each on 8 vCPUs (AMD EPYC).", "rev-vdW-DF2 single point, with a search for lower electronic states, 5 runs (71 to 76 atoms): 115 to 276 s each on 16 vCPUs (AMD EPYC, AMD EPYC 9755, Intel Xeon, Intel Xeon 6975P-C).", "RPBE single point, with a search for lower electronic states, 5 runs (71 to 76 atoms): 93 to 166 s each on 16 vCPUs (AMD EPYC, AMD EPYC 9755, Intel Xeon, Intel Xeon 6975P-C).", "HSE06-D3(BJ) single point, with a search for lower electronic states, 5 runs (71 to 76 atoms): 24 to 67 s each on one H100.", "r²SCAN+rVV10 force constants by finite differences in the DFT code, 7 runs (71 to 76 atoms): 819 to 3,638 s each on 16 vCPUs (AMD EPYC, AMD EPYC 9755, Intel Xeon, Intel Xeon 6975P-C).", "r²SCAN+rVV10 force constants by finite differences in the DFT code, 2 runs (1 to 5 atoms): 32 to 94 s each on 8 vCPUs (AMD EPYC).", "ωB97M-V single point, with a search for lower electronic states (76 atoms): 65 s on one H100.", "search for open lines to the bond with the learned potential PET-MAD and D3(BJ) (76 atoms): 405 s on 16 vCPUs (AMD EPYC).", "r²SCAN+rVV10 search for a direct attack in the DFT code, with the learned potential PET-MAD choosing the steps, 5 runs (76 atoms): 2,355 to 11,809 s each on 16 vCPUs (AMD EPYC 9755, Intel Xeon 6975P-C).", "rev-vdW-DF2 single points on 3 structures in the DFT code, with a search for lower electronic states (76 atoms): 782 s on 16 vCPUs (AMD EPYC 9755).", "RPBE single points on 3 structures in the DFT code, with a search for lower electronic states (76 atoms): 593 s on 16 vCPUs (Intel Xeon 6975P-C).", "HSE06-D3(BJ) single points on 3 structures in the DFT code, with a search for lower electronic states (76 atoms): 67 s on one H100.", "single points of a molecule or a capped cluster in HSE06-D3(BJ), ωB97M-V, r²SCAN+rVV10, in a triple-zeta basis, in the DFT code, 6 runs (1 to 18 atoms): 4 to 51 s each on 8 vCPUs (AMD EPYC, AMD EPYC 9755).", "CCSD(T) of a molecule or a capped cluster in a triple-zeta basis, with MP2 in a quadruple-zeta one, in the DFT code, 3 runs (17 to 18 atoms): 89 to 446 s each on 32 vCPUs (AMD EPYC 9755, Intel Xeon 6975P-C).", "CCSD(T) of a molecule or a capped cluster in a triple-zeta basis, with MP2 in a quadruple-zeta one, in the DFT code, 2 runs (1 to 5 atoms): 3 to 15 s each on 8 vCPUs (AMD EPYC, AMD EPYC 9755).", "CCSD(T) of a molecule or a capped cluster in a triple-zeta basis, with MP2 in a quadruple-zeta one, in the DFT code (13 atoms): 170 s on 16 vCPUs (AMD EPYC 9755)."]}